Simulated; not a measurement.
{"material": "amorphous SiO₂/largely crystalline HfO₂ with an oxide layer of Eu", "family": "dipole layers between amorphous silica and largely crystalline hafnia", "design": {"dopant": "Eu", "codopant": null, "share": 50}, "added_cations_1e14_per_cm2": {"Eu": 7.26}, "method": "Learned potentials made this structure. NEP89 quenched the two films, and PET-MAD relaxed them, and then, with every mass set to 25 u, melted the middle of the stack at 5000 K, held it at 3200 K for 4.5 ps, cooled it to 1400 K in 9 ps and then to 100 K, and relaxed it. r²SCAN in VASP at 420 eV (PAW, Γ point, dipole correction) then relaxed it for up to 12 steps, towards 0.12 eV/Å. Atoms tagged 0 stayed where the potentials put them, and those tagged 2 moved as one body. A threshold shift is the vacuum step of a blank, which is the same stack with a layer of HfO₂, less this stack's. The learned potential is poor for open 4f shells, so it melted Y in place of Eu, and only the DFT relaxation tells the two apart. There Eu is trivalent, with its 4f electrons held in the core, so their levels are left out of the gap. Our DFT code has no PAW file of Eu, Gd or Yb with 4f in the core, so VASP calculated these cells. The undoped ones are our DFT code's.", "check_against_measurements": "This method missed its check: for six elements, differences between mean shifts were 0.32 V off, where 0.25 was allowed and predicting no change gives 0.44. That supports a large change's direction, and not its size. The other quantities are unchecked. No measured shift was compared for Eu.", "limits": "There is no silicon channel, gate metal or fixed charge, and the layer was put at the interface by hand. The potentials have no explicit long-range electrostatics. PET-MAD's energies favour large dipoles more than r²SCAN's do, so it probably exaggerates differences between layers. The slab's free faces can set its gap. The melt's height is fixed by an assumed volume for each oxide, which the added thickness mostly repeats.", "note": "This is one small glass. Its step scatters from glass to glass by 0.6 to 1.2 V, depending on the layer, so only the mean of many is a prediction. A state's shares are of its weight inside VASP's PAW spheres, and another division would give other shares.", "zero_of_the_shifts": "The blank only adds HfO₂ to HfO₂, which should shift nothing, yet its vacuum step lies 0.26 ± 0.05 V from that of the stack with no layer, for an unknown cause. So the zero of these shifts is unsure by about that much, and those from the blank were mostly more negative than the measured ones.", "threshold_shift_of_all_cells_V": {"mean": -0.406, "standard_error": 0.071, "cells": 128, "mean_from_the_stack_with_no_layer": -0.141}, "r2SCAN": {"vacuum_step_hafnia_less_silica_eV": -1.301, "slab_gap_eV": 4.529, "highest_filled_state_shares": {"Si": 0.0, "O": 0.93, "Hf": 0.05, "Eu": 0.02}, "lowest_empty_state_shares": {"Si": 0.01, "O": 0.16, "Hf": 0.77, "Eu": 0.06}, "threshold_shift_V": -0.104, "largest_force_left_eV_per_angstrom": 0.464, "dopants": {"Eu": {"effective_coordination_number": 4.93, "oxygen_bond_angstrom": 2.306, "share_of_its_oxygens_on_Si": 0.48, "share_of_its_oxygens_on_Hf": 0.48}}, "Si_O_Si_bridges": 41, "oxygens_on_one_Si": 13, "O_O_bonds": 0}, "structure_from_the_learned_potentials": {"cell_angstrom": [10.5, 10.5, 29.0], "elements": "Si O Si O O Si Si O Si O O O O Si O Si O O O O Si O Si O O Si Si Si O O O O Si O O Si O O O Si O O O Si O Si O O O O O O O Si Si O O O O O O O Si Si Si O Si O O Si O O O Hf O O O Hf Hf O Hf O O O O O O O O O O Hf O O O Hf O O O Hf O O O O O Hf O O O Hf O Hf O Hf Hf O Hf O O O O O Hf Hf O Hf Hf O O O Hf O Hf Hf O O Hf O O O Hf O Hf Hf O Eu Eu Eu O O Eu Eu O O O O O O Eu Eu O O Eu O", "tags": "00001100011011111111101000011110101011010100110101001100111000000000110012211121221212212221111111212211222122122122121112221111221221122122211111111111111111111111", "positions_angstrom": [[4.75, 7.036, 8.526], [2.42, 5.132, 5.78], [0.911, 1.338, 6.045], [9.968, 1.146, 5.276], [8.636, 0.766, 12.322], [7.582, 6.568, 7.718], [4.015, 5.354, 6.158], [6.361, 6.863, 8.736], [9.177, 10.267, 5.709], [10.166, 7.962, 9.704], [9.524, 4.393, 19.416], [8.077, 5.046, 7.879], [2.085, 3.629, 12.44], [5.261, 1.231, 13.54], [8.688, 6.054, 14.392], [0.053, 8.067, 11.298], [2.999, 4.675, 10.198], [9.488, 7.218, 12.155], [4.445, 0.97, 9.355], [2.172, 8.7, 9.4], [1.652, 4.689, 9.304], [4.184, 5.686, 7.767], [2.902, 8.089, 10.748], [8.884, 2.545, 7.991], [4.571, 6.675, 5.37], [6.017, 2.934, 6.133], [1.333, 4.062, 6.374], [5.135, 1.632, 10.703], [1.559, 7.405, 11.49], [7.138, 5.814, 12.505], [3.753, 8.717, 11.923], [9.097, 10.41, 7.349], [0.57, 3.323, 11.802], [2.568, 8.235, 5.389], [4.6, 3.06, 11.305], [8.727, 3.839, 7.018], [0.084, 9.621, 11.689], [6.63, 1.551, 9.937], [7.56, 3.459, 5.928], [9.68, 6.292, 15.682], [10.188, 4.301, 6.381], [7.341, 8.26, 13.396], [1.618, 2.688, 5.539], [0.97, 7.788, 8.742], [1.336, 6.207, 8.837], [9.904, 0.586, 11.378], [4.386, 8.223, 7.466], [0.557, 1.707, 11.665], [6.209, 0.022, 7.385], [9.628, 0.706, 9.766], [0.701, 8.116, 7.207], [10.209, 9.089, 5.189], [0.523, 4.041, 10.307], [3.453, 4.201, 11.685], [6.171, 10.5, 5.755], [0.667, 1.459, 7.645], [8.08, 7.562, 6.691], [3.974, 5.381, 12.663], [4.134, 7.181, 10.019], [5.818, 1.536, 5.294], [7.659, 10.104, 5.179], [1.819, 3.884, 7.896], [4.148, 8.184, 5.843], [5.887, 1.155, 8.495], [1.2, 8.951, 5.903], [4.926, 4.071, 5.741], [9.696, 1.158, 8.235], [5.078, 9.391, 5.254], [9.697, 4.98, 16.603], [8.189, 6.931, 13.069], [1.77, 10.483, 5.915], [5.759, 2.565, 7.704], [2.421, 0.189, 16.194], [4.382, 2.471, 23.396], [0.382, 9.475, 21.808], [6.703, 4.225, 20.213], [4.248, 4.026, 19.565], [5.422, 9.466, 19.681], [7.048, 7.721, 22.294], [2.58, 7.826, 16.442], [4.385, 5.97, 23.395], [3.239, 0.722, 23.818], [9.357, 9.596, 18.039], [5.681, 7.72, 23.766], [9.565, 7.601, 19.62], [0.384, 5.973, 21.808], [5.633, 9.474, 21.81], [7.539, 0.748, 16.321], [0.429, 4.221, 23.763], [8.158, 2.471, 22.005], [8.161, 5.972, 22.003], [2.763, 4.333, 18.216], [6.832, 7.701, 20.118], [4.116, 2.112, 14.285], [1.5, 9.433, 18.292], [5.571, 5.918, 19.623], [9.998, 10.156, 14.891], [1.547, 0.751, 20.083], [8.489, 4.222, 23.816], [0.255, 5.927, 19.772], [5.63, 2.473, 21.809], [3.24, 7.722, 23.817], [1.527, 5.993, 18.232], [1.563, 7.714, 20.19], [0.379, 2.47, 21.805], [9.634, 2.47, 23.393], [3.238, 4.222, 23.821], [4.001, 2.117, 17.284], [5.68, 4.22, 23.765], [9.637, 9.47, 23.396], [6.821, 0.697, 20.075], [9.633, 5.97, 23.393], [0.432, 0.722, 23.765], [8.219, 4.116, 17.687], [1.797, 4.222, 22.292], [2.91, 9.472, 22.006], [2.791, 0.664, 18.334], [5.633, 5.971, 21.808], [4.08, 9.419, 18.034], [6.758, 9.384, 18.151], [1.533, 4.193, 20.108], [8.491, 0.723, 23.82], [4.384, 9.472, 23.395], [7.047, 0.722, 22.295], [9.892, 3.794, 12.787], [0.121, 9.549, 19.731], [8.039, 7.838, 18.336], [2.689, 4.373, 16.149], [2.908, 2.472, 22.007], [2.911, 5.97, 22.006], [5.519, 2.493, 19.746], [5.68, 0.723, 23.767], [1.797, 0.721, 22.291], [2.858, 7.657, 18.512], [7.149, 5.946, 18.174], [8.159, 9.472, 22.012], [1.799, 7.722, 22.292], [4.288, 0.798, 19.726], [8.49, 7.719, 23.82], [0.431, 7.723, 23.764], [7.046, 4.222, 22.292], [9.531, 0.782, 19.902], [8.076, 0.72, 18.276], [0.135, 2.506, 19.572], [5.098, 0.708, 12.028], [4.151, 9.23, 15.793], [2.431, 2.265, 15.564], [5.976, 2.202, 16.07], [4.348, 7.715, 19.927], [1.6, 2.472, 18.074], [8.053, 10.374, 14.203], [5.235, 7.264, 12.632], [9.311, 2.359, 17.951], [0.573, 6.851, 15.103], [6.733, 2.558, 18.141], [4.43, 7.445, 14.576], [5.51, 10.464, 14.535], [4.11, 6.008, 18.108], [0.461, 9.014, 16.254], [2.687, 6.191, 14.934], [7.37, 3.859, 15.832], [6.629, 2.121, 13.774], [7.932, 3.952, 13.625], [9.057, 7.52, 16.56]]}, "structure_after_r2SCAN": {"cell_angstrom": [10.5, 10.5, 29.0], "elements": "Si O Si O O Si Si O Si O O O O Si O Si O O O O Si O Si O O Si Si Si O O O O Si O O Si O O O Si O O O Si O Si O O O O O O O Si Si O O O O O O O Si Si Si O Si O O Si O O O Hf O O O Hf Hf O Hf O O O O O O O O O O Hf O O O Hf O O O Hf O O O O O Hf O O O Hf O Hf O Hf Hf O Hf O O O O O Hf Hf O Hf Hf O O O Hf O Hf Hf O O Hf O O O Hf O Hf Hf O Eu Eu Eu O O Eu Eu O O O O O O Eu Eu O O Eu O", "tags": "00001100011011111111101000011110101011010100110101001100111000000000110012211121221212212221111111212211222122122122121112221111221221122122211111111111111111111111", "positions_angstrom": [[4.75, 7.036, 8.526], [2.42, 5.132, 5.78], [0.911, 1.338, 6.045], [9.968, 1.146, 5.276], [8.738, 1.068, 12.378], [7.585, 6.567, 7.72], [4.015, 5.354, 6.158], [6.361, 6.863, 8.736], [9.177, 10.267, 5.709], [10.155, 8.034, 9.668], [9.91, 3.81, 19.014], [8.077, 5.046, 7.879], [2.254, 3.466, 12.362], [5.145, 0.822, 13.357], [8.872, 5.635, 14.179], [0.004, 8.024, 11.265], [3.07, 4.646, 10.15], [9.619, 6.917, 12.007], [4.417, 0.97, 9.262], [2.19, 8.695, 9.399], [1.694, 4.672, 9.304], [4.184, 5.686, 7.767], [2.922, 8.097, 10.771], [8.884, 2.545, 7.991], [4.571, 6.675, 5.37], [6.017, 2.934, 6.133], [1.333, 4.062, 6.374], [5.108, 1.511, 10.65], [1.54, 7.511, 11.487], [7.276, 5.568, 12.278], [3.782, 8.598, 11.999], [9.097, 10.41, 7.349], [0.748, 3.176, 11.761], [2.568, 8.235, 5.389], [4.691, 2.96, 11.229], [8.727, 3.839, 7.018], [-0.299, 9.54, 11.809], [6.632, 1.446, 9.937], [7.56, 3.459, 5.928], [10.023, 5.724, 15.361], [10.188, 4.301, 6.381], [7.649, 7.981, 13.347], [1.618, 2.688, 5.539], [0.97, 7.788, 8.742], [1.311, 6.198, 8.899], [9.91, 0.615, 11.369], [4.386, 8.223, 7.466], [0.723, 1.543, 11.582], [6.209, 0.022, 7.385], [9.613, 0.713, 9.776], [0.701, 8.116, 7.207], [10.209, 9.089, 5.189], [0.623, 3.939, 10.302], [3.566, 4.091, 11.59], [6.171, 10.5, 5.755], [0.667, 1.459, 7.645], [8.1, 7.579, 6.72], [4.119, 5.233, 12.572], [4.135, 7.182, 10.012], [5.818, 1.536, 5.294], [7.659, 10.104, 5.179], [1.819, 3.884, 7.896], [4.148, 8.184, 5.843], [5.887, 1.155, 8.495], [1.2, 8.951, 5.903], [4.926, 4.071, 5.741], [9.696, 1.158, 8.235], [5.078, 9.391, 5.254], [9.968, 4.386, 16.242], [8.357, 6.582, 12.949], [1.77, 10.483, 5.915], [5.759, 2.565, 7.704], [2.981, -0.271, 16.082], [4.76, 1.865, 22.993], [0.76, 8.868, 21.405], [7.116, 3.633, 19.793], [4.623, 3.626, 19.427], [5.777, 8.849, 19.342], [7.426, 7.114, 21.891], [2.974, 7.361, 16.153], [4.763, 5.363, 22.992], [3.617, 0.115, 23.415], [9.57, 9.046, 17.707], [6.059, 7.113, 23.363], [9.941, 7.001, 19.18], [0.762, 5.367, 21.405], [6.011, 8.867, 21.407], [7.697, 0.257, 15.991], [0.808, 3.614, 23.36], [8.536, 1.864, 21.602], [8.539, 5.365, 21.6], [3.186, 3.646, 17.918], [7.244, 7.184, 19.742], [3.88, 1.435, 14.134], [1.751, 8.838, 17.971], [5.928, 5.298, 19.248], [10.635, 10.243, 14.826], [1.862, 0.154, 19.755], [8.867, 3.615, 23.413], [0.635, 5.346, 19.365], [6.008, 1.866, 21.406], [3.619, 7.116, 23.414], [1.904, 5.363, 17.827], [1.936, 7.072, 19.814], [0.757, 1.864, 21.402], [10.012, 1.864, 22.99], [3.616, 3.615, 23.418], [4.448, 1.782, 17.644], [6.058, 3.614, 23.362], [10.015, 8.864, 22.993], [7.177, 0.052, 19.64], [10.012, 5.364, 22.99], [0.81, 0.116, 23.362], [8.505, 3.556, 17.392], [2.175, 3.615, 21.889], [3.289, 8.866, 21.603], [3.146, 0.099, 18.15], [6.011, 5.364, 21.405], [4.296, 8.84, 17.925], [6.916, 8.693, 17.613], [1.899, 3.569, 19.711], [8.869, 0.117, 23.417], [4.762, 8.865, 22.992], [7.425, 0.115, 21.892], [10.125, 3.598, 12.798], [0.38, 8.964, 19.37], [8.348, 7.278, 17.945], [3.062, 3.553, 15.88], [3.286, 1.866, 21.604], [3.29, 5.364, 21.603], [5.747, 1.928, 19.344], [6.059, 0.116, 23.364], [2.175, 0.114, 21.888], [3.206, 7.017, 18.188], [7.502, 5.398, 17.793], [8.537, 8.865, 21.609], [2.177, 7.115, 21.889], [4.648, 0.146, 19.568], [8.868, 7.112, 23.417], [0.81, 7.116, 23.361], [7.425, 3.615, 21.889], [9.865, 0.229, 19.517], [8.379, 0.214, 17.927], [0.452, 1.939, 19.189], [4.974, 0.429, 11.811], [4.834, 8.664, 15.73], [2.01, 1.51, 15.275], [6.034, 1.797, 15.837], [4.743, 7.03, 19.55], [1.851, 1.81, 17.695], [8.503, 10.07, 14.055], [5.432, 7.118, 12.471], [9.614, 1.786, 17.56], [0.955, 6.199, 14.787], [7.086, 2.003, 17.836], [5.008, 6.849, 14.554], [5.723, 10.048, 14.192], [4.461, 5.364, 17.659], [0.92, 8.48, 15.899], [3.146, 5.539, 14.818], [7.564, 3.348, 15.557], [6.345, 1.934, 13.54], [7.974, 3.484, 13.301], [9.515, 7.011, 16.244]]}, "run_times": ["melt and quench of 2 cells with the learned potential PET-MAD, 64 runs (164 atoms): 2,331 to 5,099 s each on 4 vCPUs (AMD EPYC, Intel Xeon).", "r²SCAN relaxation in VASP, 128 runs (164 atoms): 930 to 4,250 s each on 16 vCPUs (AMD EPYC, Intel Xeon).", "HSE06 single point in VASP, 4 runs (164 atoms): 1,273 to 1,551 s each on 16 vCPUs (AMD EPYC)."]}